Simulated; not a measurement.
{"formula": "BaYZn4", "space_group": "P6/mmm", "property": "orbital make-up of the electronic states", "method": {"name": "r²SCAN, with Löwdin's projections of the states", "program": "our DFT code", "known_error": "In our tests on 61 crystals, our DFT code and VASP agreed within 0.05 eV on a centre and 1 point on a share nine times in ten, but another choice of orbitals often changes a share by 10 to 60% of itself, and typically moves a centre by 0.1 eV, or by 0.3 for an early metal's d and 0.7 for a metal's p."}, "notes": ["Our DFT code projects the states on free atoms' orbitals, made orthogonal by Löwdin's method, and our own script averages over energy, so counts and shares are approximate.", "A shell's centre is the mean energy of the middle 80% of its filled states, over all its element's atoms, and its marks are the means around their 10% and 90% points. Its count includes its share of the bonds, so a formally empty shell has one too.", "In our tests against measurement (in arXiv:1505.05245 and arXiv:2007.11150), r²SCAN put the d states of Zn and Cd 1.6 to 3.2 eV too high.", "Energies are from the Fermi level, and states are counted down to −17 eV. A shell may have gaps between its marks, so its centre is a mean and needn't be a level. Weight in a distant band can pull a mark far out, and the centre too.", "Densities of states are of both spins, and are converged to about 5%, except beside narrow peaks and in dips. Those at the Fermi level are averaged over about 0.1 eV, so beside a steep edge they take in its tail.", "The empty d shell of Ba is projected on for the shares, and not for the counts.", "The d shells of Ba and Y are wide enough to take in part of the neighbours' states, so their weight in the filled states and at the Fermi level can be too high.", "These states are calculated without spin–orbit coupling, which would split Ba 5p."], "caution": "Some of these results are doubtful; see the notes after them.", "values": {"filled_shells": {"Ba 5p": {"electrons_per_atom": 6.0, "centre_eV": -14.07, "lower_mark_eV": -14.2, "upper_mark_eV": -14.0}, "Y 4d": {"electrons_per_atom": 3.0, "centre_eV": -1.89, "lower_mark_eV": -5.6, "upper_mark_eV": -0.2}, "Zn 3d": {"electrons_per_atom": 10.0, "centre_eV": -7.15, "lower_mark_eV": -7.5, "upper_mark_eV": -6.8}}, "states_at_the_fermi_level_per_eV_per_atom": 0.67, "mean_states_per_eV_per_atom_in_ranges_from_the_fermi_level": {"−1.5 to 0 eV": 0.56, "−0.3 to 0 eV": 0.75, "0 to 0.3 eV": 0.5, "0 to 1.5 eV": 0.5}, "shares_at_the_fermi_level_percent": {"Y 4d": 27, "Ba 5d": 21, "Zn 3d": 1, "the rest": 51}, "states_at_the_fermi_level_per_eV_per_atom_of_its_element": {"Ba 5d": 0.85, "Y 4d": 1.1, "Zn 3d": 0.006}}, "structure": {"cell": {"a": 4.569, "c": 7.928}, "sites": [["Ba", "1a", 0, 0, 0], ["Y", "1b", 0, 0, 0.5], ["Zn", "4h", "1/3", "2/3", 0.3172]], "relaxed_in": "r²SCAN", "starting_structure": "a guess, made by putting other elements into another crystal's structure, and relaxing or resizing it with learned potentials"}, "ground_state": {"method": "r²SCAN", "program": "our DFT code", "energy_above_hull_meV_per_atom": 0, "magnetic_order": "none"}, "notes_on_the_results": {"notes": ["Within 1.5 eV of the Fermi level the density of states, per eV and atom and averaged over about 0.1 eV, is highest (0.98) at −0.45 eV. It stays above half of that from −0.78 to +0.23 eV. Within 1.5 eV of the Fermi level it is lowest (0.26) at −1.45 eV.", "The rest of the states lies in shells that aren't named, such as most elements' outer s, or in no orbital, as between the atoms. At the Fermi level it is so large that the named shells are a poor description. Most metals' empty p shells aren't projected on, so their neighbours' counts and shares take in part of that weight."]}, "run_times": {"this_property": ["Our DFT code, r²SCAN single point with density of states, 2 runs (6 atoms, 405 k-points, 2,601-point k-mesh for the density of states): 24 to 25 s each on 4 vCPUs (AMD EPYC).", "Of these, the runs added for the analysis of the shells (methods run: r²SCAN) used 96 vCPU-seconds.", "Of these, the runs added for the analysis of the Fermi level (methods run: r²SCAN) used 1.7 vCPU-minutes.", "A calculation may also rest on runs that weren't added for it."]}}